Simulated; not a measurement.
{"formula": "NaSbS2", "space_group": "C2/c", "property": "point defect", "of": {"defect": "Sn on Sb's site"}, "method": {"name": "HSE06 supercell at one k-point, with the atoms held where r²SCAN left them after a search in PBEsol, and corrected for its size", "program": "VASP 6.6.1, with our DFT code for the band gap and the permittivities, and pydefect 0.10.1 for the correction", "known_error": "Twenty donors' levels were 0.13 eV from measured ones on average, but the eight deeper than 0.1 eV were 0.3 off and the worst 1.2; it binds localised holes less deeply than our study in r²SCAN, by up to 2 eV in the widest gaps."}, "notes": ["Charges from +1 to −1 were calculated, in a supercell of 48 atoms whose images lie 10.8 Å apart. There, at one mean-value k-point, away from Γ, VASP relaxed nine defect structures with PBEsol, and then, with r²SCAN, the best at each charge that the defect held. A relaxation stops, often at its first step in the second functional, once it is predicted to gain under 4 meV more in the first or 8 meV in the second, and that gain is counted. One that runs out of steps may have up to 50 meV left. The size correction (after Kumagai and Oba) uses a static permittivity of 9 to 54 by axis.", "Only the nearest neighbours are listed, so longer bonds may be left out.", "The remaining notes are on the crystal's structure and ground state.", "The gap in r²SCAN is typically 20 to 30% too narrow, by our tests."], "caution": "Some of these results are doubtful; see the notes after them.", "values": {"host_band_gap_eV": 1.57, "stable_charges": [0, -1], "further_charges_may_be_stable": true, "transition_levels": [{"charges": "0/-1", "above_valence_band_eV": 0.4, "below_conduction_band_eV": 1.18}]}, "structure": {"cell": {"a": 8.285, "b": 8.328, "c": 6.863, "beta": 124.58}, "sites": [["Na", "4e", 0, 0.1343, 0.25], ["Sb", "4e", 0, 0.6015, 0.25], ["S", "8f", 0.2213, 0.4114, 0.2407]], "relaxed_in": "r²SCAN", "starting_structure": "a measured one from the Crystallography Open Database"}, "ground_state": {"method": "r²SCAN", "program": "our DFT code", "energy_above_hull_meV_per_atom": 0, "magnetic_order": "none"}, "notes_on_the_results": {"notes": ["VASP then ran HSE06 on four of the defect's structures and on the perfect cell, with the atoms held. Those are the states that were stable in r²SCAN or might become so, and the hybrid hasn't tested any other charge. The valence-band top is the perfect cell's highest level, moved by r²SCAN's step from its k-point to the true top, and the gap of 1.6 eV is HSE06's by our DFT code. These values leave out spin–orbit coupling, which narrows the ground state's gap by 0.05 eV.", "A carrier is widely spread in the hybrid. In so small a cell its exchange with itself and the size correction then make its level too deep, so that isn't settled.", "A charge of +1 isn't counted, since its last carriers are probably the band's own, which only so small a cell holds near the defect.", "As the Fermi level rises through the gap, the defect's charge seems to go from +1 to 0, then −1. (+1/0) isn't settled, and came out 0.15 eV above the valence-band top and 1.43 eV below the conduction-band bottom. (0/−1) lies 0.40 eV above the valence-band top and 1.18 eV below the conduction-band bottom.", "Counting from the valence-band top, the study from r²SCAN's energies, in the same gap, has (0/−1) at 0.48 eV. That study's energy at a charge of 0 isn't plain r²SCAN's, whose self-interaction tends to spread a carrier. The trapped hole's energy is taken from its orbital, as calculated in the same structure without that carrier.", "At a charge of −1, it has 4 S at 2.58 to 2.87 Å, where Sb had 4 S at 2.45 to 2.78 Å. At a charge of 0, with one unpaired electron and 34% of the atoms' spin on one Sn, it has 4 S at 2.50 to 2.75 Å, where Sb had 4 S at 2.45 to 2.78 Å. At a charge of +1, it has 4 S at 2.46 to 2.67 Å, where Sb had 4 S at 2.45 to 2.78 Å.", "At a charge of +1 a carrier has a wide orbital, which in so small a cell gains up to 0.11 eV too much by exchange with itself, so it may be bound that much less. With self-interaction taken out, the study in r²SCAN traps a hole 0.48 eV from the valence-band top, at a charge of 0. Methods can differ by half an eV or more on such a carrier, even on one structure.", "No starting structure put a second hole into the first one's distortion, so a state with two may lie lower than any here, which would deepen its level or add one.", "The remaining notes are on the crystal's structure and ground state.", "The crystal's relaxation began in space group P-1 with 8 atoms in the primitive cell, and ended within 0.03 Å of the higher symmetry of space group C2/c."]}, "run_times": {"this_property": ["Our DFT code, r²SCAN single point, 2 runs (8 atoms): 5 s (4×4×4 k-mesh) and 21 s (240 k-points) on 4 vCPUs (Intel Xeon 6975P-C).", "Our DFT code, r²SCAN single point with band energies, 2 runs (8 atoms): 7 s (100 k-points, bands at 4 k-points) and 15 s (4×4×4 k-mesh, bands at 198 k-points) on 4 vCPUs (Intel Xeon 6975P-C).", "Our DFT code, HSE06 single point with band energies (8 atoms, 100 k-points, bands at 2 k-points): 1.7 min on 16 vCPUs (AMD EPYC).", "Our DFT code, r²SCAN DFPT Γ-point phonons, permittivity and Born charges with their ground state (8 atoms, 150 k-points, 448-point k-mesh for the density and further k-points of its own for the field's response): 2.0 min on 16 vCPUs (AMD EPYC).", "pydefect, finite-size charge corrections, 17 runs: 2 to 3 s each on 4 vCPUs (AMD EPYC), summing to 40 s.", "Its runs, timed or not, include those on the perfect crystal, and the semilocal search for the defect's structures."]}}